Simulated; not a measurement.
{"formula": "YIr", "space_group": "Pm-3m", "property": "relaxed structure and ground state", "method": {"name": "rev-vdW-DF2", "program": "VASP 6.6.1", "in_general": "The crystal is relaxed with density functional theory in VASP, a plane-wave PAW code, using rev-vdW-DF2, a nonlocal van der Waals functional, with spin. DFT starts from a learned potential's guess (PET-MAD or PET-OMat) where that lies near the starting structure, and from the starting structure too where the guess goes far. A few collinear magnetic orders are tried wherever a moment survives, and the relaxation keeps the starting symmetry unless such an order lowers it. All this is at 0 K, for perfectly ordered crystals, without zero-point energy, spin–orbit coupling or a Hubbard U. VASP gives the energies, forces and stresses, and our own optimiser moves the atoms and the cell, with the stress corrected for the finite cutoff."}, "values": {"volume_Å3_per_atom": 19.81, "density_g_per_cm3": 11.78, "formation_energy_eV_per_atom": -0.835, "band_gap_eV": 0.0, "magnetic_order": "none"}, "structure": {"cell": {"a": 3.409}, "sites": [["Y", "1a", 0, 0, 0], ["Ir", "1b", 0.5, 0.5, 0.5]], "relaxed_in": "rev-vdW-DF2", "starting_structure": "a measured one from the Crystallography Open Database", "before_relaxation": {"space_group": "Pm-3m", "cell": {"a": 3.4}, "sites": [["Y", "1a", 0, 0, 0], ["Ir", "1b", 0.5, 0.5, 0.5]]}}, "measured": ["Measured at an unlisted temperature: a = 3.400 Å (Zeitschrift für Metallkunde 80, 192, 1989; COD 1523282). The relaxed volume is 0.8% larger."], "notes_on_the_results": {"notes": ["Relaxed YIr: space group Pm-3m, 2 atoms in the primitive cell, 19.81 Å³ per atom, 11.78 g/cm³", "Neighbours: Y has 8 Ir at 2.95 Å and 6 Y at 3.41 Å. Ir has 8 Y at 2.95 Å and 6 Ir at 3.41 Å.", "Formation energy: −0.835 eV per atom, from hcp Y (space group P6_3/mmc) and fcc Ir (space group Fm-3m).", "Magnetism: no moments. No lower state came from starting with parallel or opposed spins. The first, coarse run had moments, which died in the relaxation.", "Band gap (rev-vdW-DF2): none, so it is a metal. The density of states at the Fermi level, averaged over about 0.1 eV, is 0.45 per eV per atom."]}, "run_times": {"this_calculation": ["VASP, rev-vdW-DF2 single point, 8 runs (light settings): from 14 s (2 atoms, 1,024 k-points) to 78 s (4 atoms, 512 k-points, spin-polarised) on 16 vCPUs, summing to 4.7 min.", "The learned potential PET-OMat, finite-difference Hessian to precondition DFT's relaxation, 3 runs (2 atoms): 6 to 9 s each on 4 vCPUs (AMD EPYC), summing to 22 s.", "VASP, rev-vdW-DF2 relaxation, 3 runs (2 atoms, 3 steps): from 60 s to 76 s (both of those: 1,372 k-points, spin-polarised) on 16 vCPUs (AMD EPYC), summing to 3.3 min.", "VASP, rev-vdW-DF2 single point with band energies (2 atoms, 1,024 k-points, bands at 118 k-points): 27 s on 16 vCPUs (AMD EPYC).", "Together these used 2.3 vCPU-hours."]}}